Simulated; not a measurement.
{"formula": "Zn2VO4", "space_group": "Imma", "property": "dielectric response", "method": {"name": "r²SCAN+U (U = 1 eV on V) finite displacements for the vibrations and the Born charges, by forces and Berry phases, and HSE06 perturbation theory for the electronic permittivity, at 0 K, in its magnetic order and averaged over that order's domains", "program": "dft", "known_error": "In our tests of this method on magnetic insulators in which HSE06 gave a value, most of them with a U, the electronic permittivity was typically 5% from the measured one (12 crystals, whose mean errors reached 10%), and the static one typically 7% (15, many measured at room temperature, whose mean errors reached 21%)."}, "notes": ["Perturbation theory here doesn't take r²SCAN with spin, so the electronic permittivity is HSE06's, on the same structure.", "The indices and the reflectance, at normal incidence, hold well below the gap and above the vibrations, and the polarisability is by Clausius and Mossotti's relation. A single permittivity is a mean over directions, and the single index and the reflectance follow from the mean electronic permittivity. The principal indices are listed lowest first, and the birefringence is their spread.", "Tensors have x along a and y in the plane of a and b, and a Born tensor is that of the atom at its site's listed position, with a row for each direction of the field. An element's sites are numbered in the structure's order.", "The listed frequencies are harmonic, at Γ and transverse, with each degenerate set given once. Stability away from Γ wasn't calculated.", "The remaining notes are on the crystal's structure and ground state.", "r²SCAN+U can choose the wrong magnetic order, or give one to a crystal that really has none.", "A U can give moments to a compound with one d electron that really has none, as it does the metal SrVO₃, and VO₂, whose ions really pair."], "caution": "Some of these results are doubtful; see the notes after them.", "values": {"static_permittivity": 19.2, "electronic_permittivity": 4.68, "ionic_permittivity": 14.5, "refractive_index": 2.16, "principal_refractive_indices": [2.03, 2.2, 2.251], "birefringence": 0.221, "reflectance_below_the_gap": 0.135, "electronic_polarisability_Å3_per_formula_unit": 9.72, "static_permittivity_tensor": [[23.2, 0, 0], [0, 11.8, 0], [0, 0, 22.5]], "electronic_permittivity_tensor": [[4.84, 0, 0], [0, 4.12, 0], [0, 0, 5.07]], "born_charges_e": [{"site": "Zn1", "mean": 2.28, "tensor": [[2.2, 0, 0], [0, 2.27, 0.81], [0, 1.32, 2.39]]}, {"site": "Zn2", "mean": 2.43, "tensor": [[1.99, 0, 0], [0, 2.67, 0], [0, 0, 2.64]]}, {"site": "V", "mean": 4.99, "tensor": [[5.9, 0, 0.24], [0, 3.07, 0], [0.18, 0, 6.0]]}, {"site": "O1", "mean": -2.42, "tensor": [[-2.93, 0, 0], [0, -2.42, 0.07], [0, 0.25, -1.9]]}, {"site": "O2", "mean": -2.44, "tensor": [[-2.11, 0, 0.12], [0, -1.58, 0], [-0.04, 0, -3.62]]}], "infrared_active_frequencies_cm-1": [87, 108, 139, 146, 147, 162, 259, 277, 299, 332, 346, 375, 378, 403, 416, 481, 532, 566, 574, 646], "permittivity_that_each_adds": [0.07, 0.0, 0.97, 0.02, 0.37, 0.01, 4.1, 1.13, 2.7, 2.22, 0.17, 0.28, 0.42, 0.45, 0.22, 0.03, 0.8, 0.0, 0.43, 0.12], "other_optical_frequencies_cm-1": [127, 168, 172, 177, 184, 258, 297, 305, 319, 325, 415, 428, 455, 477, 504, 556, 557, 646, 692], "highest_polar_longitudinal_frequency_cm-1": 786}, "structure": {"cell": {"a": 5.929, "b": 5.934, "c": 8.405}, "sites": [["Zn", "4a", 0, 0, 0], ["Zn", "4e", 0, 0.25, 0.6173], ["V", "4c", 0.25, 0.25, 0.25], ["O", "8h", 0, 0.0259, 0.2535], ["O", "8i", 0.2387, 0.25, 0.0271]], "relaxed_in": "r²SCAN+U (U = 1 eV on V)", "starting_structure": "a calculated one from the Materials Project"}, "ground_state": {"method": "r²SCAN+U", "program": "dft", "energy_above_hull_meV_per_atom": 20, "magnetic_order": "antiferromagnetic"}, "notes_on_the_results": {"notes": ["Of the 14.5 that the ions add to the mean permittivity, 4.10 comes from the vibration at 259 cm⁻¹ (kinetic energy 53% Zn and 45% O), 2.70 from that at 299 cm⁻¹ (62% O, 21% Zn and 18% V) and 2.22 from that at 332 cm⁻¹ (39% O, 36% V and 25% Zn). The lowest vibration that adds 0.1 or more is at 139 cm⁻¹ (58% V and 34% Zn), and adds 0.97. The polar vibrations' mean frequency, weighted by what each adds and taken over inverse squares, is 263 cm⁻¹.", "The lowest optical vibration's kinetic energy is 87% Zn and 11% V, and the highest one's 100% O.", "Where the gap without exact exchange is narrow or closed, as it is here, HSE06's electronic permittivity can be far off.", "The structure's symmetry forbids piezoelectricity.", "For comparison, the crystal was relaxed again and calculated wholly in PBEsol, with a U of 2.4 eV on V. Its volume there is 0.4% smaller. That gives a mean electronic permittivity of 6.03 and a static one of 20.4, with the lowest vibration at 81 cm⁻¹. That relaxation, and any run in PBEsol with phonons or Berry phases, count in this record's times, but not in its values."]}, "run_times": {"this_property": ["r²SCAN+U finite-difference Γ-point phonons with their ground state (28 atoms, 81 k-points, spin-polarised): 35 min on 16 vCPUs (AMD EPYC).", "r²SCAN+U single point with Berry-phase polarisation, 26 runs (28 atoms, 7×7×7 k-mesh, spin-polarised): 5.0 to 12 min each on 32 vCPUs (AMD EPYC), summing to 3.8 h.", "HSE06 single point (28 atoms, 30 k-points, spin-polarised): 5.4 min on 16 vCPUs (AMD EPYC).", "HSE06 DFPT permittivity and Born charges with their ground state (28 atoms, 30 k-points, spin-polarised): 28 min on 32 vCPUs (AMD EPYC).", "PBEsol+U single point, 2 runs (28 atoms, 32 k-points, spin-polarised): 14 to 17 s each on 4 vCPUs (AMD EPYC).", "PBEsol+U single point (28 atoms, 147 k-points, spin-polarised): 15 s on 16 vCPUs (AMD EPYC).", "PBEsol+U search for the lowest filling of the orbitals (28 atoms, 15 k-points, spin-polarised, light settings): 67 s on 4 vCPUs (AMD EPYC).", "PBEsol+U relaxation (28 atoms, 32 k-points, spin-polarised, 6 steps): 19 s on 16 vCPUs (AMD EPYC).", "PBEsol+U single point with band energies, 3 runs (28 atoms, 147 k-points, spin-polarised): from 18 s (bands at 42 k-points) to 27 s (bands at 82 k-points) on 16 vCPUs (AMD EPYC), summing to 65 s.", "PBEsol+U DFPT Γ-point phonons, permittivity and Born charges with their ground state (28 atoms, 81 k-points, 160-point k-mesh for the field's response in a reduced basis, spin-polarised): 48 min on 32 vCPUs (AMD EPYC).", "Together these used 175 vCPU-hours."]}}